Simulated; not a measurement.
{"material": "amorphous SiO₂/largely crystalline HfO₂ with an oxide layer of Ag, at 10.9×10¹⁴ cations/cm²", "family": "thinner and thicker dipole layers between amorphous silica and largely crystalline hafnia", "design": {"dopant": "Ag", "codopant": null, "share": 50, "cations": 12}, "added_cations_1e14_per_cm2": {"Ag": 10.88}, "method": "Learned potentials made this structure. NEP89 quenched the two films, and PET-MAD relaxed them, and then, with every mass set to 25 u, melted the middle of the stack at 5000 K, held it at 3200 K for 4.5 ps, cooled it to 1400 K in 9 ps and then to 100 K, and relaxed it. r²SCAN at 500 eV (PAW, Γ point, dipole correction) then relaxed it for up to 12 steps, towards 0.12 eV/Å. Atoms tagged 0 stayed where the potentials put them, and those tagged 2 moved as one body. The undoped stacks' and crystalline oxides' values were calculated beforehand in the DFT code, with the same PAW files. A threshold shift is the vacuum step of a blank, which is the same stack with a layer of HfO₂, less this stack's. The blank's layer has as many cations as this one. What HSE06 adds to the blank is taken from a blank with eight. No cell was tested for whether bonds still join the silica to the hafnia.", "check_against_measurements": "At this dose the method failed its check. With La, Al and Y, mean shifts from the blank were 0.37 V off, where predicting no shift gives 0.29, though the three came out in the measured order. From the stack with no layer, which wasn't the check's zero, they were 0.20 V off. The measured values were interpolated or scaled from other doses, and the other elements and quantities are unchecked at this one. No measured shift was compared for Ag.", "limits": "There is no silicon channel, gate metal or fixed charge, and the layer was put at the interface by hand. The potentials have no explicit long-range electrostatics. PET-MAD's energies favour large dipoles more than r²SCAN's do, so it probably exaggerates differences between layers. The slab's free faces can set its gap. The melt's height is fixed by an assumed volume for each oxide, which the added thickness mostly repeats.", "note": "This is one small glass. Its step scatters from glass to glass by 0.6 to 1.2 V, depending on the layer, so only the mean of many is a prediction. A state's shares are as the DFT code divides it among the atoms, and another division would give other shares.", "zero_of_the_shifts": "The blank only adds HfO₂ to HfO₂, which should shift nothing, yet its vacuum step lies 0.41 ± 0.05 V from that of the stack with no layer, for an unknown cause. So the zero of these shifts is unsure by about that much, and those from the blank were mostly more negative than the measured ones.", "threshold_shift_of_all_cells_V": {"mean": -1.134, "standard_error": 0.082, "cells": 111, "mean_from_the_stack_with_no_layer": -0.73}, "r2SCAN": {"vacuum_step_hafnia_less_silica_eV": -1.439, "slab_gap_eV": 0.343, "highest_filled_state_shares": {"O": 0.46, "Si": 0.01, "Hf": 0.02, "Ag": 0.51}, "lowest_empty_state_shares": {"O": 0.4, "Si": 0.01, "Hf": 0.01, "Ag": 0.58}, "threshold_shift_V": 0.203, "largest_force_left_eV_per_angstrom": 0.1, "dopants": {"Ag": {"effective_coordination_number": 2.7, "oxygen_bond_angstrom": 2.291, "share_of_its_oxygens_on_Si": 0.61, "share_of_its_oxygens_on_Hf": 0.48}}, "Si_O_Si_bridges": 43, "oxygens_on_one_Si": 10, "O_O_bonds": 0}, "structure_from_the_learned_potentials": {"cell_angstrom": [10.5, 10.5, 30.0], "elements": "O Si O O Si Si O O O O O Si O Si O Si O O Si O O O O Si Si O Si O Si O Si O O O Si Si O O Si O O O Si O Si O Si Si Si O O O Si Si O O O Si O O O O O O O Si O O O O O O O O O Hf Hf O O O O O O O O Hf O O O O O O O Hf O O O O O O Hf Hf O O O O Hf O Hf Hf O O O Hf Hf O O O O Hf O O O Hf O Hf O O O Hf Hf Hf O Hf O Hf O Hf Hf Hf Hf O O Hf O Ag Ag O Ag Ag Ag O Ag Ag Ag Ag O Ag O O Ag Ag", "tags": "100000110010011000101101101111001010101110010001001100001110001000001010212211122222122112221212211112211111122111121221112122222222221111221111111111111111111111", "positions_angstrom": [[8.351, 9.763, 9.886], [5.124, 1.172, 6.483], [5.323, 3.706, 8.821], [8.865, 1.651, 6.186], [7.66, 2.62, 6.705], [10.136, 1.412, 7.156], [7.943, 0.898, 12.069], [3.536, 0.422, 10.752], [8.237, 4.099, 6.453], [4.528, 6.225, 8.827], [9.858, 9.6, 11.838], [8.641, 9.618, 8.313], [7.549, 8.554, 5.462], [3.538, 1.065, 12.255], [2.953, 2.564, 12.152], [0.167, 6.698, 8.847], [8.772, 8.165, 7.611], [3.753, 8.69, 9.288], [2.789, 9.921, 9.715], [9.89, 0.076, 8.035], [9.062, 3.936, 10.341], [2.868, 0.104, 13.336], [0.75, 8.021, 8.051], [0.428, 8.464, 11.456], [9.022, 0.214, 11.053], [2.434, 0.303, 8.347], [5.883, 8.046, 11.618], [6.829, 6.939, 12.384], [2.248, 3.773, 11.299], [3.436, 4.386, 10.298], [5.025, 7.752, 8.872], [9.002, 6.321, 5.643], [6.134, 1.648, 10.467], [10.246, 2.674, 8.185], [8.302, 9.959, 15.643], [6.013, 2.256, 9.018], [9.692, 9.619, 14.779], [3.163, 4.462, 7.424], [10.118, 2.888, 9.842], [1.757, 4.906, 12.301], [6.223, 9.615, 11.739], [3.552, 1.296, 6.103], [1.809, 5.321, 7.122], [4.365, 7.96, 12.174], [9.44, 5.14, 6.671], [1.423, 5.681, 8.675], [2.34, 0.419, 6.737], [0.262, 8.366, 14.623], [8.935, 7.883, 6.002], [7.305, 10.165, 7.589], [1.607, 9.207, 10.607], [10.146, 7.132, 15.52], [4.047, 4.688, 8.816], [1.264, 8.144, 6.502], [5.156, 1.198, 8.121], [0.493, 4.634, 6.401], [6.135, 7.773, 10.022], [6.371, 0.703, 11.764], [9.905, 1.378, 10.444], [9.471, 5.82, 8.149], [0.996, 1.225, 6.331], [10.416, 8.448, 5.598], [0.669, 7.938, 13.02], [2.024, 6.709, 6.255], [6.22, 2.295, 5.993], [6.49, 9.203, 6.54], [7.465, 2.416, 8.309], [5.609, 8.139, 7.396], [10.413, 7.25, 10.398], [2.268, 9.375, 6.215], [1.151, 3.187, 10.299], [5.518, 10.246, 5.806], [4.458, 5.019, 24.489], [7.847, 3.205, 18.8], [6.943, 10.268, 22.721], [8.418, 3.268, 24.108], [9.422, 3.119, 20.199], [8.465, 5.173, 20.286], [3.196, 5.036, 20.677], [1.693, 3.265, 22.722], [4.46, 8.517, 24.485], [6.94, 3.269, 22.725], [9.665, 3.277, 22.521], [4.461, 1.518, 24.486], [4.508, 3.77, 15.342], [5.828, 5.019, 23.015], [4.418, 10.27, 22.528], [2.735, 7.001, 19.263], [5.748, 5.046, 20.881], [1.693, 6.765, 22.724], [2.018, 1.513, 24.536], [9.713, 1.52, 24.474], [2.9, 3.0, 19.294], [0.579, 5.015, 23.007], [0.405, 1.444, 20.789], [7.272, 8.519, 24.536], [2.017, 5.013, 24.537], [8.014, 8.627, 16.548], [7.904, 5.832, 17.417], [0.174, 6.309, 18.564], [1.576, 1.463, 18.892], [0.582, 8.514, 23.005], [4.414, 6.77, 22.53], [5.282, 8.496, 20.912], [0.474, 5.029, 20.874], [3.035, 0.168, 19.548], [4.459, 3.454, 20.443], [5.24, 3.9, 18.609], [4.372, 6.729, 20.353], [0.583, 1.514, 23.004], [7.273, 1.517, 24.535], [6.062, 10.331, 18.779], [8.506, 1.107, 19.893], [7.253, 1.336, 18.159], [3.945, 3.201, 17.114], [2.018, 8.516, 24.536], [5.458, 1.653, 20.862], [6.942, 6.768, 22.726], [1.695, 10.266, 22.719], [6.918, 5.074, 18.957], [0.414, 10.327, 18.585], [0.346, 3.252, 18.853], [9.711, 5.02, 24.481], [9.185, 7.234, 17.321], [9.713, 8.516, 24.476], [8.419, 6.766, 24.109], [4.413, 3.273, 22.53], [9.665, 6.769, 22.52], [7.271, 5.018, 24.539], [3.163, 3.264, 24.114], [8.419, 10.266, 24.106], [5.83, 1.517, 23.014], [9.668, 10.269, 22.52], [3.165, 10.264, 24.112], [8.938, 8.234, 19.269], [1.788, 5.036, 19.162], [2.487, 1.738, 17.081], [9.83, 6.729, 20.394], [3.165, 6.764, 24.114], [5.831, 8.518, 23.014], [4.797, 10.338, 20.283], [0.37, 8.459, 20.953], [5.608, 6.65, 18.8], [9.808, 10.053, 20.164], [1.675, 8.669, 15.4], [3.71, 8.569, 14.39], [6.321, 7.917, 14.591], [2.666, 4.83, 17.345], [2.23, 8.797, 18.044], [4.389, 5.751, 14.676], [8.121, 5.506, 11.312], [8.422, 0.702, 16.709], [5.371, 5.088, 11.971], [5.621, 1.77, 14.85], [3.009, 6.465, 12.332], [5.188, 9.964, 16.508], [5.164, 1.277, 12.706], [4.847, 7.279, 16.9], [5.597, 1.843, 17.077], [6.966, 10.174, 14.747], [2.602, 0.733, 15.287], [2.16, 6.629, 16.226]]}, "structure_after_r2SCAN": {"cell_angstrom": [10.5, 10.5, 30.0], "elements": "O Si O O Si Si O O O O O Si O Si O Si O O Si O O O O Si Si O Si O Si O Si O O O Si Si O O Si O O O Si O Si O Si Si Si O O O Si Si O O O Si O O O O O O O Si O O O O O O O O O Hf Hf O O O O O O O O Hf O O O O O O O Hf O O O O O O Hf Hf O O O O Hf O Hf Hf O O O Hf Hf O O O O Hf O O O Hf O Hf O O O Hf Hf Hf O Hf O Hf O Hf Hf Hf Hf O O Hf O Ag Ag O Ag Ag Ag O Ag Ag Ag Ag O Ag O O Ag Ag", "tags": "100000110010011000101101101111001010101110010001001100001110001000001010212211122222122112221212211112211111122111121221112122222222221111221111111111111111111111", "positions_angstrom": [[8.37, 9.738, 9.895], [5.124, 1.172, 6.483], [5.323, 3.706, 8.821], [8.865, 1.651, 6.186], [7.66, 2.62, 6.705], [10.136, 1.412, 7.156], [7.961, 0.824, 12.085], [3.632, 0.471, 10.652], [8.237, 4.099, 6.453], [4.528, 6.225, 8.827], [9.915, 9.553, 11.837], [8.641, 9.618, 8.313], [7.549, 8.554, 5.462], [3.612, 1.02, 12.184], [3.002, 2.514, 12.155], [0.167, 6.698, 8.847], [8.772, 8.165, 7.611], [3.753, 8.69, 9.288], [2.832, 9.952, 9.682], [9.89, 0.076, 8.035], [9.116, 3.925, 10.352], [2.95, -0.075, 13.125], [0.75, 8.021, 8.051], [0.513, 8.472, 11.377], [9.06, 0.165, 11.064], [2.434, 0.303, 8.347], [6.11, 7.995, 11.553], [7.251, 7.107, 12.286], [2.273, 3.712, 11.304], [3.435, 4.351, 10.286], [5.025, 7.752, 8.872], [9.002, 6.321, 5.643], [6.188, 1.696, 10.478], [10.246, 2.674, 8.185], [8.67, 9.699, 15.486], [6.013, 2.256, 9.018], [10.049, 9.44, 14.613], [3.163, 4.462, 7.424], [10.146, 2.854, 9.844], [1.787, 4.845, 12.312], [6.174, 9.603, 11.626], [3.552, 1.296, 6.103], [1.809, 5.321, 7.122], [4.643, 7.681, 12.168], [9.44, 5.14, 6.671], [1.423, 5.681, 8.675], [2.34, 0.419, 6.737], [0.667, 8.254, 14.442], [8.935, 7.883, 6.002], [7.305, 10.165, 7.589], [1.619, 9.283, 10.527], [10.668, 6.928, 15.268], [4.047, 4.688, 8.816], [1.264, 8.144, 6.502], [5.156, 1.198, 8.121], [0.493, 4.634, 6.401], [6.209, 7.723, 9.95], [6.399, 0.671, 11.71], [9.905, 1.354, 10.455], [9.471, 5.82, 8.149], [0.996, 1.225, 6.331], [10.416, 8.448, 5.598], [0.966, 7.89, 12.843], [2.024, 6.709, 6.255], [6.22, 2.295, 5.993], [6.49, 9.203, 6.54], [7.465, 2.416, 8.309], [5.609, 8.139, 7.396], [10.445, 7.253, 10.383], [2.268, 9.375, 6.215], [1.182, 3.12, 10.306], [5.518, 10.246, 5.806], [5.094, 4.733, 24.135], [8.42, 2.903, 18.568], [7.579, 9.982, 22.368], [9.054, 2.982, 23.754], [10.037, 2.872, 19.893], [9.086, 4.913, 19.954], [3.805, 4.78, 20.296], [2.329, 2.979, 22.369], [5.096, 8.231, 24.132], [7.576, 2.983, 22.372], [10.301, 2.991, 22.167], [5.097, 1.232, 24.132], [5.357, 3.485, 15.114], [6.464, 4.733, 22.662], [5.054, 9.984, 22.175], [3.39, 6.741, 18.851], [6.36, 4.757, 20.532], [2.329, 6.479, 22.371], [2.654, 1.227, 24.182], [10.349, 1.234, 24.121], [3.499, 2.743, 18.945], [1.215, 4.729, 22.654], [1.023, 1.175, 20.452], [7.908, 8.233, 24.183], [2.653, 4.727, 24.184], [8.421, 8.288, 16.267], [8.531, 5.474, 17.077], [0.781, 6.064, 18.209], [2.15, 1.187, 18.605], [1.218, 8.228, 22.652], [5.05, 6.484, 22.176], [5.895, 8.203, 20.567], [1.095, 4.749, 20.511], [3.602, -0.103, 19.253], [5.054, 3.183, 20.109], [5.843, 3.631, 18.277], [5.009, 6.451, 19.996], [1.219, 1.228, 22.651], [7.909, 1.231, 24.182], [6.613, 9.948, 18.498], [9.081, 0.791, 19.654], [7.757, 1.028, 18.028], [4.538, 2.922, 16.846], [2.654, 8.23, 24.182], [6.086, 1.372, 20.459], [7.578, 6.482, 22.372], [2.331, 9.98, 22.366], [7.538, 4.782, 18.636], [0.991, 10.071, 18.245], [0.932, 2.984, 18.524], [10.347, 4.734, 24.128], [9.696, 6.963, 17.051], [10.349, 8.23, 24.123], [9.055, 6.48, 23.756], [5.049, 2.987, 22.177], [10.302, 6.483, 22.167], [7.907, 4.732, 24.185], [3.799, 2.978, 23.761], [9.055, 9.98, 23.752], [6.466, 1.231, 22.661], [10.305, 9.983, 22.167], [3.801, 9.978, 23.758], [9.519, 7.956, 18.96], [2.386, 4.769, 18.8], [3.078, 1.479, 16.804], [10.453, 6.456, 20.061], [3.801, 6.478, 23.761], [6.467, 8.232, 22.66], [5.349, 10.046, 19.993], [0.998, 8.178, 20.596], [6.244, 6.359, 18.442], [10.412, 9.763, 19.845], [2.065, 8.6, 15.213], [4.08, 8.356, 14.264], [6.79, 7.608, 14.53], [3.258, 4.558, 16.953], [2.782, 8.505, 17.617], [4.844, 5.332, 14.27], [8.242, 5.49, 11.322], [8.886, 0.4, 16.566], [5.564, 4.936, 11.526], [6.283, 1.502, 14.708], [3.17, 6.3, 12.353], [5.426, 9.653, 16.427], [5.219, 1.231, 12.69], [5.067, 6.863, 16.67], [6.075, 1.472, 16.897], [7.28, 9.972, 14.671], [3.037, 0.481, 15.07], [2.51, 6.281, 15.732]]}, "run_times": ["melt and quench of 2 cells with the learned potential PET-MAD, 64 runs (162 atoms): 2,714 to 6,648 s each on 4 vCPUs (AMD EPYC, Intel Xeon).", "r²SCAN relaxation, 126 runs (162 atoms): 126 to 1,139 s each on 16 vCPUs (AMD EPYC, Intel Xeon).", "HSE06 single point, 3 runs (162 atoms): 479 to 527 s each on 16 vCPUs (AMD EPYC)."]}